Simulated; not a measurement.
{"formula": "Zn2Ti3O8", "space_group": "P4_332", "property": "Bader charges", "method": {"name": "r²SCAN, with Bader's analysis of the density", "program": "our DFT code", "known_error": "In our tests on over 100 crystals, our DFT code's and VASP's mean charges of an element differed by 0.01 e in the median, and by about 0.3 e at most, in perchlorates, where our DFT code's match a calculation with all the electrons."}, "notes": ["Sites are numbered by element in the order of the structure's list, and are given only where an element's atoms differ by 0.05 e or more.", "A Bader charge is not an oxidation state: in a salt it's usually smaller, and in an alloy it also counts how the atoms share the space.", "Our own script averages the atoms' charges, and gives any maximum of the density on a bond between two like atoms of a non-metal or metalloid to those atoms.", "The remaining notes are on the crystal's structure and ground state.", "In a wide-gap oxide of Ti, V, Nb, Ta, Mo or W, the gap in r²SCAN is typically 0 to 15% below the measured edge of absorption, by our tests."], "caution": "The crystal's structure or ground state is in some doubt; see the notes after the results.", "values": {"mean_charges_e": {"Zn": 1.38, "Ti": 2.34, "O": -1.22}, "charges_of_unlike_sites_e": {"O1": -1.28, "O2": -1.2}, "mean_basin_volumes_Å3": {"Zn": 10.4, "Ti": 6.9, "O": 13.2}}, "structure": {"cell": {"a": 8.376}, "sites": [["Zn", "8c", 0.2566, 0.2566, 0.2566], ["Ti", "12d", 0.125, 0.3628, 0.8872], ["O", "8c", 0.3917, 0.3917, 0.3917], ["O", "24e", 0.1071, 0.1397, 0.3912]], "relaxed_in": "r²SCAN", "starting_structure": "a calculated one from the Open Quantum Materials Database"}, "ground_state": {"method": "r²SCAN", "program": "our DFT code", "energy_above_hull_meV_per_atom": 0, "magnetic_order": "none"}, "notes_on_the_results": {"notes": ["The remaining notes are on the crystal's structure and ground state.", "Learned potentials relaxed some other structures of this formula and put them higher, and DFT didn't calculate them, so one may still be lower."]}, "run_times": {"this_property": ["Our DFT code, r²SCAN single point with Bader charges (52 atoms, 5×5×5 k-mesh): 16 s on 16 vCPUs (AMD EPYC)."]}}